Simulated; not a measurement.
{"formula": "Ca3Al2Si3O12", "space_group": "Ia-3d", "property": "point defect", "of": {"defect": "Mg on Al's site"}, "method": {"name": "r²SCAN supercell at one k-point, searched from several starting structures in PBEsol, corrected for its size, and set against HSE06's band edges", "program": "VASP 6.6.1, with our DFT code for the band edges and the permittivity, and pydefect 0.10.1 for the correction", "known_error": "Twenty-four acceptors' levels were 0.26 eV from measured ones on average, and mostly too deep, and localised holes were up to 0.8 eV too deep; formation energies were 0.5 eV off for Schottky and Frenkel pairs, nearly all in halides, and a like calculation of neutral oxygen vacancies was 0.8 eV off."}, "notes": ["Charges from +1 to −1 were calculated, in a supercell of 80 atoms whose images lie 10.3 Å apart. There, at one mean-value k-point, away from Γ, VASP relaxed nine defect structures with PBEsol, and then, with r²SCAN, the best at each charge that the defect held. A relaxation stops, often at its first step in the second functional, once it is predicted to gain under 4 meV more in the first or 8 meV in the second, and that gain is counted. One that runs out of steps may have up to 50 meV left. The size correction (after Kumagai and Oba) uses a static permittivity of 8.6.", "The remaining notes are on the crystal's structure and ground state.", "The gap in r²SCAN is typically 20 to 30% too narrow, by our tests."], "caution": "Some of these results are doubtful; see the notes after them.", "values": {"host_band_gap_eV": 7.07, "stable_charges": [0, -1], "further_charges_may_be_stable": true, "transition_levels": [{"charges": "0/-1", "above_valence_band_eV": 1.45, "below_conduction_band_eV": 5.62, "kind": "hole localised at the defect"}], "formation_energy_with_fermi_level_at_valence_band_top_eV": {"+1": 1.87, "0": 1.57, "-1": 3.02}, "formation_energy_with_fermi_level_in_mid_gap_eV": -0.51, "growth_for_these_energies": {"favours_the_defect": "most", "chemical_potentials_from_elements_at_0_K_eV": {"Mg": -5.04, "Al": -6.9}, "in_equilibrium_with": ["O₂ gas at 1000 K and 1 bar", "solid CaSiO₃ from the Materials Project", "solid CaMgSiO₄ from the Materials Project"]}, "unpaired_electrons": {"0": 1, "-1": 0}, "capture_of_a_carrier": {"charge_before": 0, "captures": "electron", "zero_phonon_line_eV": 5.61, "relaxation_energy_eV": 1.29, "mean_phonon_energy_meV": 75, "huang_rhys_factor": 17.1, "classical_barrier_to_nonradiative_capture_eV": 3.63, "emission_peak_if_radiative_eV": 4.32, "emission_width_at_300_K_eV": 0.77}}, "structure": {"cell": {"a": 11.846}, "sites": [["Ca", "24c", 0.125, 0, 0.25], ["Al", "16a", 0, 0, 0], ["Si", "24d", 0.375, 0, 0.25], ["O", "96h", 0.0383, 0.0451, 0.6512]], "relaxed_in": "r²SCAN", "starting_structure": "a measured one from the Crystallography Open Database"}, "ground_state": {"method": "r²SCAN", "program": "our DFT code", "energy_above_hull_meV_per_atom": 0, "magnetic_order": "none"}, "notes_on_the_results": {"notes": ["Aligned by the mean electrostatic potential, HSE06's valence-band top lies 0.86 eV below r²SCAN's, and its conduction-band bottom 0.33 eV above r²SCAN's, whose gap is 5.87 eV with the supercell's settings. Unless it is said below, a deep level stays put while those edges move, so its depth changes by that edge's shift.", "At the level (0/−1) the hole is localised on a single O (one with 2 Ca, 1 Mg and 1 Si neighbours). Its energy is taken from the orbital that it empties, in the distorted cell with that orbital filled, since r²SCAN would spread it out, and moves with the valence-band top from r²SCAN to HSE06. It isn't known whether the defect can turn positive, since no starting structure put a second hole into the first one's distortion.", "At a charge of −1, it has 6 O at 2.04 Å, where Al had 6 O at 1.92 Å. At a charge of 0 the defect has the localised hole. 69% of its orbital is on one O, with 20% in all on two more O nearby. The first O's bond to Si, of 1.62 Å, lengthens by 0.06 Å, its bond to Mg, of 2.04 Å, lengthens by 0.15 Å, and its 2 bonds to Ca, of 2.30 to 2.41 Å, lengthen by 0.14 Å.", "At a charge of +1 it or the atoms near it can rearrange, but the best such structure that was found misses being stable by 0.29 eV where it comes nearest: it has 6 O at 1.91 to 2.16 Å, where Al had 6 O at 1.92 Å, and lies 0.3 Å off the site, and one O atom has moved 0.8 Å off its site, and two O have formed a bond of 1.51 Å.", "At a charge of 0 the defect can capture an electron from the conduction-band bottom, which frees 5.61 eV. The atoms then move, by 1.8 amu^½ Å in mass-weighted distance, and give 1.29 eV to phonons, so the emission peaks at 4.32 eV. Of that relaxation, 0.40 eV is the correction for the cell's size, mostly for the ions' polarisation beyond it. The motion and its forces are only those within the cell. By the forces that set off that motion, the phonons' mean energy is 75 meV, and so the Huang–Rhys factor is 17. That makes the band 0.73 eV wide at half its height in the cold, and 0.77 eV at 300 K. The two states' parabolas cross 3.6 eV up, which is the classical barrier to capture without light. Any error in HSE06's gap passes into these energies. Stiff modes rule the phonons' mean energy, so the Huang–Rhys factor is a lower bound. In our tests in GaN, this method's emission peaks were 0.15 to 0.9 eV too low.", "By this method a hole also traps itself in the perfect crystal, by 0.77 eV, so no more than the rest of its depth binds it to the defect.", "O₂ is taken as no richer than at 1000 K and 1 bar, and all else is at 0 K. With the Fermi level less than 4.04 eV below the conduction-band bottom its energy is below zero, so it would form until it had pushed the Fermi level back.", "Only the nearest neighbours are listed, so longer bonds may be left out. HSE06 often makes so wide a gap too narrow, by a few tenths of an eV or, in the widest, by over 2 eV, so levels may lie further from one edge or both than is given, and one just inside the true gap may be missed. The edges' error also passes into the formation energies of charged states, and of those with a shallow or localised carrier."]}, "run_times": {"this_property": ["Our DFT code, r²SCAN single point (80 atoms, 3×3×3 k-mesh): 8 s on 16 vCPUs (AMD EPYC).", "Our DFT code, HSE06 single point (80 atoms, 2×2×2 k-mesh): 2.9 min on 16 vCPUs (AMD EPYC).", "Our DFT code, r²SCAN single point with band energies (80 atoms, 3×3×3 k-mesh, bands at 4 k-points): 12 s on 16 vCPUs (AMD EPYC).", "Our DFT code, r²SCAN DFPT Γ-point phonons, permittivity and Born charges with their ground state (80 atoms, 3×3×3 k-mesh, further k-points of its own for the field's response): 9.0 min on 16 vCPUs (Intel Xeon).", "pydefect, finite-size charge corrections, 14 runs: 2 to 3 s each on 4 vCPUs (AMD EPYC), summing to 29 s.", "Its runs, timed or not, include those on the perfect crystal, and any on an element, but not those behind its hull of competing phases."]}}